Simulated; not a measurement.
{"formula": "YSc2In3Se6", "space_group": "C2/m", "property": "point defect", "of": {"defect": "In on Y's site"}, "method": {"name": "HSE06 supercell at one k-point, with the atoms held where r²SCAN+rVV10 left them after a search in PBEsol, and corrected for its size", "program": "VASP 6.6.1, with our DFT code for the band gap and the permittivities, our DFT code for the step to the valence-band top, and pydefect 0.10.1 for the correction", "known_error": "This sort of defect wasn't checked systematically, but donors' levels deeper than 0.1 eV were 0.3 eV from measured ones on average, and anion vacancies' 0.5 eV. Any check of this hybrid's levels against measurement, here or in the notes, used r²SCAN's step from the supercell's highest filled level to the valence-band top. None was repeated with the hybrid's own step, which is used here. That step is calculated in our DFT code, and is taken to be the same in VASP."}, "notes": ["Charges from +2 to −2 were calculated, in a supercell of 48 atoms whose images lie 11.2 Å apart. There, at one mean-value k-point, away from Γ, VASP relaxed 16 defect structures with PBEsol, and then, with r²SCAN+rVV10, the best at each charge that the defect held. A relaxation stops, often at its first step in the second functional, once it is predicted to gain under 4 meV more in the first or 8 meV in the second, and that gain is counted. One that runs out of steps may have up to 50 meV left. The size correction (after Kumagai and Oba) uses a static permittivity of 30 to 54 by axis.", "An electron that might trap itself beside it wasn't sought. Only the nearest neighbours are listed, so longer bonds may be left out."], "caution": "The crystal's structure or ground state is in some doubt; see the notes after the results.", "values": {"host_band_gap_eV": 0.73, "stable_charges": [0, -2], "further_charges_may_be_stable": true, "transition_levels": [{"charges": "0/-2", "above_valence_band_eV": 0.23, "below_conduction_band_eV": 0.5}]}, "structure": {"cell": {"a": 6.879, "b": 11.895, "c": 7.959, "beta": 106.67}, "sites": [["Y", "2a", 0, 0, 0], ["Sc", "4g", 0, 0.3332, 0], ["In", "2d", 0, 0.5, 0.5], ["In", "4h", 0, 0.1625, 0.5], ["Se", "4i", 0.2799, 0, 0.7994], ["Se", "8j", 0.2414, 0.1733, 0.2053]], "relaxed_in": "r²SCAN+rVV10", "starting_structure": "a calculated one from the Alexandria database"}, "ground_state": {"method": "r²SCAN+rVV10", "program": "our DFT code", "energy_above_hull_meV_per_atom": 40, "magnetic_order": "none"}, "notes_on_the_results": {"notes": ["VASP then ran HSE06 on three of the defect's structures and on the perfect cell, with the atoms held. Those are the states that were stable in r²SCAN or might become so, and the hybrid hasn't tested any other charge. The valence-band top is the perfect cell's highest level, moved by HSE06's own step from its k-point to the true top, and the gap of 0.7 eV is HSE06's by our DFT code. The step from the perfect cell's highest filled level to the valence-band top is 0.78 eV, by two HSE06 runs in our DFT code on r²SCAN+rVV10's structures: the perfect supercell at its one k-point, and the crystal's own cell on a k-mesh. Having only one k-point shifts that level, usually downwards through the exact exchange, and counting the step from it cancels that error.", "As the Fermi level rises through the gap, the defect's charge goes from 0 to −2. (0/−2) lies 0.23 eV above the valence-band top and 0.50 eV below the conduction-band bottom. It takes more than one electron at once, but there the charge −1 lies 0.02 eV higher, so near that a negative U isn't shown. No positive state was found to be stable in the gap.", "Counting from the valence-band top, the study from r²SCAN+rVV10's energies, in the same gap, has (0/−2) at 0.12 eV.", "At a charge of 0, it has 6 Se at 2.78 to 2.82 Å, where Y had 6 Se at 2.84 Å. At a charge of −2, it has 6 Se at 2.91 to 2.97 Å, where Y had 6 Se at 2.84 Å.", "The remaining notes are on the crystal's structure and ground state.", "In r²SCAN+rVV10, a gap as narrow as this crystal's is often half the real one, or less."]}, "run_times": {"this_property": ["Our DFT code, r²SCAN single point (12 atoms, 30 k-points): 13 s on 4 vCPUs (AMD EPYC).", "Our DFT code, r²SCAN single point (12 atoms, 160 k-points): 11 s on 16 vCPUs (AMD EPYC).", "Our DFT code, r²SCAN single point with band energies, 2 runs (12 atoms, 84 k-points): 10 s (bands at 36 k-points) and 17 s (bands at 135 k-points) on 16 vCPUs (AMD EPYC).", "Our DFT code, HSE06 single point with band energies (12 atoms, 48 k-points, bands at 4 k-points): 3.6 min on 16 vCPUs (AMD EPYC).", "Our DFT code, r²SCAN single point with band energies (12 atoms, 63 k-points, bands at 4 k-points): 14 s on 4 vCPUs (AMD EPYC).", "Our DFT code, r²SCAN DFPT Γ-point phonons, permittivity and Born charges with their ground state (12 atoms, 84 k-points, 525-point k-mesh for the density and further k-points of its own for the field's response): 5.2 min on 16 vCPUs (AMD EPYC).", "pydefect, finite-size charge corrections, 17 runs: 2 to 3 s each on 4 vCPUs, summing to 36 s.", "Our DFT code, HSE06 single point of the perfect supercell for the step to the valence-band top (48 atoms, 1 k-point): 71 s on 16 vCPUs (Intel Xeon).", "Our DFT code, HSE06 single point with band edges for the step to the valence-band top (12 atoms, 100 k-points): 1.7 min on 16 vCPUs (Intel Xeon).", "Its runs, timed or not, include those on the perfect crystal, and the semilocal search for the defect's structures."]}}